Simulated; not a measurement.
{"reaction": "[Ru(CH₂N₅)(H₂O)₅]⁺ + CH₂N₅⁻ ⇌ [Ru(CH₂N₅)₂(H₂O)₄] + H₂O", "what": "Binding of CH₂N₅⁻, to give Ru(II) with 2 × 5-aminotetrazolate, at a net charge of 0", "ligand": {"name": "5-aminotetrazolate", "as_a_neutral_molecule": "CH₃N₅", "SMILES_without_its_movable_protons,_and_with_its_donors_numbered": "Nc1[n-:1][n:2][n:3][n:4]1"}, "about": "An equilibrium in water at 25 °C and infinite dilution, of the sort that decides what wet etches, cleans and polishes dissolve and keep in solution. A complex here has one central atom, and is given in its lowest form found, with whatever number of bound waters that has. Ions and ligands are crossed to fill series, so many of these species would really precipitate, polymerise or react further, or form too slowly to be seen, and none of that is considered.", "series": ["Binding of CH₂N₅⁻, to give M(II) with 2 × 5-aminotetrazolate, at a net charge of 0", "Binding of L, with a charge of −1, to give Ru(II) with 2 × L, at a net charge of 0", "Binding of CH₂N₅⁻, to give Ru(II) with n × 5-aminotetrazolate, at a net charge of +2 − n"], "method": {"solvent": "There are two models of the water, both inside a continuum. The fuller one gives each solute 12 explicit outer waters, beyond any that are bound to its centre. The other has no outer waters. The continuum has no hydrogen bonds, and hydrates small or highly charged ions too weakly, so without outer waters a reaction that neutralises charge is often too favourable by many powers of ten.", "structures": "The learned potential OrbMol-v2, with a cheap continuum and corrections from DFT, searched the number of bound waters, the donors, the protons' places, the shape and the conformation. The lowest forms were then relaxed in B3LYP-D4 by PySCF, in C-PCM water with SMD's radii, with def2-SVP on H to F, def2-TZVP on heavier atoms (less the main groups' f functions), and diffuse functions on N, chalcogens and halogens. They were ranked by their free energy in ωB97M-V, the main method, less 8 kJ/mol for each bound water, which is our estimate of its gain from outer waters. The lowest was given outer waters, as were any close second and any likely form with one or two more bound waters, which may last only among outer ones. The lowest of those was then taken, by that method and the potential's vibrations, or by DFT's own where those were in doubt. It's used in every method. The model with no outer waters uses the form from which that cluster was begun, which needn't be its own lowest. Except under its clusters, a species is described below as it is with no outer waters.", "outer_waters": "The learned potential searched about 250 arrangements of the outer waters on that form, and B3LYP-D4 relaxed the whole of the likeliest cluster in which the solute keeps its protons and ligands. Its vibrations are from one-sided differences of DFT's forces, less the potential's estimate of their anharmonic error. A solute X has the chemical potential of X(H₂O)₁₂, less that of (H₂O)₁₂ at a twelfth of the liquid's concentration. One minimum so stands for the liquid's many arrangements. Bound waters may come off as it relaxes, which leaves more than 12 outer ones, and those further ones are subtracted at water's own chemical potential. The solute's conformation isn't searched again among the waters, so it may keep an inner hydrogen bond that they would really open. A free ligand, or an ion with only water's ligands, usually has the mean of two or three independent searches. Any CCSD(T) value with outer waters is ωB97M-V's, plus what CCSD(T) changes in the reaction without them, in which each proton is for this counted as H₃O⁺ less H₂O. There is none if a species has another form among the waters.", "free_energies": "All methods share the terms for nuclear motion: a rigid rotor with B3LYP-D4's unscaled harmonic vibrations, from differences of its forces, with Grimme's free-rotor entropy for modes under about 100 cm⁻¹. Small imaginary wavenumbers, which waters' nearly free turns often give, count as real. The terms include the spin's multiplicity and the symmetry number, which for a complex and its clusters is that of its donors on the nearest ideal polyhedron, halved if it's chiral and its ligand isn't. A linear complex has the whole molecule's, if that is larger. Other forms, conformers and orbital degeneracy aren't counted. Solutes are at 1 mol/L, and water is the pure liquid.", "energies": "Final energies are single points by PySCF, in the def2-TZVPD basis with density fitting, in SMD's continuum of water at 25 °C, with SMD18's radii for Br and I and at least 2 Å for each metal. Elements past Kr have def2's scalar-relativistic core potentials, and there is no other relativity, no spin–orbit coupling and no counterpoise correction. The second continuum is C-PCM, with 1.2 times the van der Waals radii (1.32 Å for H, and at least 2.4 Å for metals) and no surface tensions. The values in a vacuum are on the same structures. There most ions with two or more negative charges don't bind their last electrons, which only the basis holds in. ", "water": "With outer waters, a water molecule's chemical potential is the step from (H₂O)₁₂ to (H₂O)₁₃, by the means of about 16 searches of each. Without them, it's that of one molecule in the continuum, at 55.34 mol/L.", "properties": "Charges, spins and Wiberg's bond orders are of ωB97M-V's orbitals in SMD, in intrinsic atomic orbitals that are built on the free atoms' Hartree–Fock orbitals. The frontier levels are that calculation's too, where the lowest empty one is often a diffuse state, and the dipole is about the centre of mass.", "tests": "Of 464 species that were searched again with twice the starts, 13 came out over 14 kJ/mol lower with outer waters, which is 2.5 powers of ten in a constant, and 13 as much higher. The largest fall was 25 kJ/mol. Of 925 searches of outer waters on ions that had several, 1 ended over 25 kJ/mol above their middle one, or the lower of two. Such a stray is left out, but wouldn't be noticed in a complex with a ligand, which nearly always has only one. In 189 reactions with no outer waters, ωB97M-V/def2-QZVPPD was 2.9 kJ/mol from the main method on average (4.2% of their free energies' mean size). In 189 reactions with no outer waters, ωB97M-V by Psi4 was 0.9 kJ/mol from the main method on average (1.3% of their free energies' mean size).", "runs": "The runs below include those on rival forms, whose warnings needn't apply to the forms that are used."}, "results": [{"model": "with 12 outer waters", "equation": "[Ru(CH₂N₅)(H₂O)₅]⁺ + CH₂N₅⁻ ⇌ [Ru(CH₂N₅)₂(H₂O)₄] + H₂O", "known_error": "Against 553 binding constants that were measured, or follow from measured constants, ωB97M-V's values with 12 outer waters were 2.5 powers of ten off on average (50% of their mean size), with a mean error of +1.8. The other methods' average misses were: PBE0-D3(BJ) 3.3, r²SCAN-D4 2.9, CCSD(T) 2.5 (on 131). Between like-charged cases that differ only in the ion or the ligand, the 2741 changes were off by 67% of their measured mean size, and 92% of the 1754 of a power of ten or more had the right sign. Within one oxidation state, the 2708 changes were off by 67% of their measured mean size, and 92% of the 1736 of a power of ten or more had the right sign. The check of ωB97M-V, whose marks were 2 powers of ten, 50% and 85%, was missed. For the 270 with a ligand that we class, like this one, as binding by one donor, the mean error was +0.3, with a standard deviation of 1.9. For the 47 with this case's charges, the mean error was +0.0, with a standard deviation of 2.1. Too few have this ion or this ligand to give an error for those.", "scatter": "Independent searches of one solute's outer waters scatter by about 6 kJ/mol, which here is a standard deviation of about 1.5 in the value.", "log₁₀ K of binding": {"ωB97M-V": 8.6, "PBE0-D3(BJ)": 7.5, "r²SCAN-D4": 9.9}, "agreement": "The 3 methods agree in sign, and span 2.4, or 28% of ωB97M-V's value. They share the structures and the model of the water, whose errors aren't in that spread."}, {"model": "with no outer waters", "equation": "[Ru(CH₂N₅)(H₂O)₅]⁺ + CH₂N₅⁻ ⇌ [Ru(CH₂N₅)₂(H₂O)₄] + H₂O", "known_error": "Against 553 binding constants that were measured, or follow from measured constants, ωB97M-V's values with no outer waters were 9.3 powers of ten off on average (185% of their mean size), with a mean error of +9.3. The other methods' average misses were: PBE0-D3(BJ) 10.0, r²SCAN-D4 10.1, LC-ωPBE-D3(BJ) 10.4, CCSD(T) 9.1 (on 188). Between like-charged cases that differ only in the ion or the ligand, the 2741 changes were off by 121% of their measured mean size, and 93% of the 1754 of a power of ten or more had the right sign. Within one oxidation state, the 2708 changes were off by 120% of their measured mean size, and 93% of the 1736 of a power of ten or more had the right sign. The check of ωB97M-V, whose marks were 2 powers of ten, 50% and 85%, was missed. For the 270 with a ligand that we class, like this one, as binding by one donor, the mean error was +6.9, with a standard deviation of 5.1. For the 47 with this case's charges, the mean error was +7.4, with a standard deviation of 4.2. Too few have this ion or this ligand to give an error for those.", "log₁₀ K of binding": {"ωB97M-V": 10.8, "PBE0-D3(BJ)": 12.4, "r²SCAN-D4": 13.9, "LC-ωPBE-D3(BJ)": 11.0}, "agreement": "The 4 methods agree in sign, and span 3.1, or 29% of ωB97M-V's value. They share the structures and the model of the water, whose errors aren't in that spread.", "in_another_continuum": {"ωB97M-V in C-PCM": 12.6}}], "free_energy's_parts_kJ_per_mol": {"ωB97M-V energy in a vacuum": -522.1, "ωB97M-V SMD solvation": 429.0, "B3LYP-D4 nuclear motion, with spin and symmetry": 31.5, "total with no outer waters": -61.6, "ωB97M-V change to the model with outer waters": 12.6, "total with 12 outer waters": -49.0}, "species": [{"species": "[Ru(CH₂N₅)(H₂O)₅]⁺", "spin": "singlet", "spins_tried": ["singlet"], "coordination_number": 6, "shape": "octahedral", "opposite_each_other": ["H₂O and H₂O", "H₂O and H₂O", "H₂O and ring N (like atom 2) of CH₂N₅"], "bonds_to_the_centre": [{"donor": "ring N (like atom 2) of CH₂N₅", "B3LYP-D4_lengths_Å": [1.992], "ωB97M-V_bond_orders": [0.51]}, {"donor": "H₂O", "B3LYP-D4_lengths_Å": [2.135, 2.136, 2.142, 2.145, 2.196], "ωB97M-V_bond_orders": [0.29, 0.29, 0.29, 0.29, 0.22]}], "ωB97M-V_charges_e": {"Ru": 0.88, "CH₂N₅": -0.65, "H₂O, on average": 0.15}, "most_positive_proton": {"on": "O", "ωB97M-V_charge_e": 0.435, "B3LYP-D4_bond_length_Å": 0.972}, "ωB97M-V_levels_eV": {"highest filled": -7.837, "lowest empty": 0.496}, "ωB97M-V_dipole_D": 10.75, "ωB97M-V_SMD_solvation_energy_kJ_per_mol": -356.9, "B3LYP-D4_zero_point_energy_kJ_per_mol": 473.8, "symmetry_number": 4, "searched": {"relaxations by the learned potential": 660, "constitutions ranked by DFT": 58, "forms that DFT began to relax": 10}, "other_forms": [{"form": "[Ru(CH₂N₅)(H₂O)₅]⁺", "spin": "singlet", "shape": "octahedral", "donors": {"ring N (like atom 1) of CH₂N₅": 1, "H₂O": 5}, "free_energy_above_it_with_no_outer_waters_kJ_per_mol": {"ωB97M-V": 7.2, "PBE0-D3(BJ)": 10.4, "r²SCAN-D4": 15.7, "LC-ωPBE-D3(BJ)": 7.9}}], "forms_compared_with_outer_waters": {"about": "Each is from its own search, and as DFT left it. Their free energies are by ωB97M-V and the learned potential's vibrations, and are unsure by about 10 kJ/mol. ", "forms": [{"form": "[Ru(CH₂N₅)(H₂O)₅]⁺", "spin": "singlet", "shape": "octahedral", "donors": {"ring N (like atom 2) of CH₂N₅": 1, "H₂O": 5}, "free_energy_kJ_per_mol": 0}, {"form": "[Ru(CH₂N₅)(H₂O)₅]⁺", "spin": "singlet", "shape": "octahedral", "donors": {"ring N (like atom 1) of CH₂N₅": 1, "H₂O": 5}, "free_energy_kJ_per_mol": 9}]}, "its_clusters_with_outer_waters": [{"hydrogen_bonds_given_to_the_outer_waters": 9, "hydrogen_bonds_taken_from_them": 8, "ωB97M-V_charge_on_them_e": 0.18, "B3LYP-D4_bonds_to_the_centre_Å": {"ring N (like atom 2) of CH₂N₅": [2.014], "H₂O": [2.148, 2.149, 2.15, 2.155, 2.201]}, "ωB97M-V_chemical_potential_less_that_with_no_outer_waters_kJ_per_mol": -23.6}]}, {"species": "CH₂N₅⁻", "spin": "singlet", "most_positive_proton": {"on": "N", "ωB97M-V_charge_e": 0.323, "B3LYP-D4_bond_length_Å": 1.018}, "ωB97M-V_most_negative_donor's_charge_e": -0.46, "ωB97M-V_levels_eV": {"highest filled": -8.246, "lowest empty": 1.527}, "ωB97M-V_dipole_D": 6.86, "ωB97M-V_SMD_solvation_energy_kJ_per_mol": -283.6, "B3LYP-D4_zero_point_energy_kJ_per_mol": 131.9, "symmetry_number": 1, "searched": {"relaxations by the learned potential": 176, "constitutions ranked by DFT": 1, "forms that DFT began to relax": 3}, "its_clusters_with_outer_waters": [{"hydrogen_bonds_given_to_the_outer_waters": 1, "hydrogen_bonds_taken_from_them": 5, "ωB97M-V_charge_on_them_e": -0.41, "ωB97M-V_chemical_potential_less_that_with_no_outer_waters_kJ_per_mol": 4.0}, {"hydrogen_bonds_given_to_the_outer_waters": 1, "hydrogen_bonds_taken_from_them": 6, "ωB97M-V_charge_on_them_e": -0.39, "ωB97M-V_chemical_potential_less_that_with_no_outer_waters_kJ_per_mol": 0.6}, {"hydrogen_bonds_given_to_the_outer_waters": 2, "hydrogen_bonds_taken_from_them": 6, "ωB97M-V_charge_on_them_e": -0.38, "ωB97M-V_chemical_potential_less_that_with_no_outer_waters_kJ_per_mol": 3.7}]}, {"species": "[Ru(CH₂N₅)₂(H₂O)₄]", "spin": "singlet", "spins_tried": ["singlet"], "coordination_number": 6, "shape": "octahedral", "opposite_each_other": ["H₂O and H₂O", "H₂O and ring N (like atom 1) of CH₂N₅", "H₂O and ring N (like atom 2) of CH₂N₅"], "bonds_to_the_centre": [{"donor": "ring N (like atom 2) of CH₂N₅", "B3LYP-D4_lengths_Å": [2.006], "ωB97M-V_bond_orders": [0.5]}, {"donor": "ring N (like atom 1) of CH₂N₅", "B3LYP-D4_lengths_Å": [2.026], "ωB97M-V_bond_orders": [0.47]}, {"donor": "H₂O", "B3LYP-D4_lengths_Å": [2.14, 2.147, 2.192, 2.192], "ωB97M-V_bond_orders": [0.29, 0.3, 0.23, 0.23]}], "ωB97M-V_charges_e": {"Ru": 0.82, "CH₂N₅, on average": -0.66, "H₂O, on average": 0.13}, "most_positive_proton": {"on": "O", "ωB97M-V_charge_e": 0.432, "B3LYP-D4_bond_length_Å": 0.972}, "ωB97M-V_levels_eV": {"highest filled": -7.633, "lowest empty": 0.684}, "ωB97M-V_dipole_D": 14.85, "ωB97M-V_SMD_solvation_energy_kJ_per_mol": -180.6, "B3LYP-D4_zero_point_energy_kJ_per_mol": 552.1, "symmetry_number": 1, "searched": {"relaxations by the learned potential": 308, "constitutions ranked by DFT": 32, "forms that DFT began to relax": 9}, "other_forms": [{"form": "[Ru(CH₂N₅)₂(H₂O)₄]", "spin": "singlet", "shape": "octahedral", "donors": {"ring N (like atom 1) of CH₂N₅": 2, "H₂O": 4}, "free_energy_above_it_with_no_outer_waters_kJ_per_mol": {"ωB97M-V": 5.4, "PBE0-D3(BJ)": 9.0, "r²SCAN-D4": 15.4, "LC-ωPBE-D3(BJ)": 5.5}}], "B3LYP-D4_harmonic_wavenumbers_cm⁻¹": "15 42 62 96 104 108 130 142 146 158 169 197 210 214 220 229 240 283 285 300 328 346 351 364 371 378 394 406 457 463 489 534 568 627 633 663 694 702 731 735 747 758 761 780 831 878 938 1049 1059 1096 1104 1141 1152 1182 1188 1208 1212 1290 1296 1475 1487 1540 1547 1584 1593 1594 1600 1615 1616 3310 3344 3419 3548 3578 3650 3674 3731 3776 3779 3788 3808", "B3LYP-D4_atoms_Å": "Ru 0.000 0.000 0.000; N 1.626 -1.725 -2.484; C 0.960 -2.492 -1.533; N 0.328 -1.939 -0.484; N -0.209 -2.962 0.206; N 0.071 -4.074 -0.417; N 0.809 -3.817 -1.513; H 2.373 -1.175 -2.034; H 2.000 -2.292 -3.244; N 4.451 2.541 1.338; C 3.634 1.621 0.720; N 2.306 1.559 0.894; N 1.940 0.484 0.168; N 2.976 -0.065 -0.407; N 4.073 0.631 -0.074; H 3.994 3.410 1.602; H 5.345 2.690 0.876; O -0.129 -0.589 2.054; O -2.139 -0.441 -0.181; O -0.006 0.509 -2.086; O -0.332 2.100 0.534; H 0.663 -0.378 2.575; H -0.207 -1.561 2.083; H -2.318 -1.389 -0.060; H -2.689 0.002 0.485; H 0.422 1.360 -2.274; H 0.547 -0.176 -2.543; H -0.949 2.232 1.271; H 0.562 2.337 0.883", "forms_compared_with_outer_waters": {"about": "Each is from its own search, and as DFT left it. Their free energies are by ωB97M-V and the learned potential's vibrations, and are unsure by about 10 kJ/mol. ", "forms": [{"form": "[Ru(CH₂N₅)₂(H₂O)₄]", "spin": "singlet", "shape": "octahedral", "donors": {"ring N (like atom 1) of CH₂N₅": 1, "ring N (like atom 2) of CH₂N₅": 1, "H₂O": 4}, "free_energy_kJ_per_mol": 0}, {"form": "[Ru(CH₂N₅)₂(H₂O)₄]", "spin": "singlet", "shape": "octahedral", "donors": {"ring N (like atom 1) of CH₂N₅": 2, "H₂O": 4}, "free_energy_kJ_per_mol": 3}]}, "its_clusters_with_outer_waters": [{"hydrogen_bonds_given_to_the_outer_waters": 5, "hydrogen_bonds_taken_from_them": 7, "ωB97M-V_charge_on_them_e": 0.0, "B3LYP-D4_bonds_to_the_centre_Å": {"ring N (like atom 2) of CH₂N₅": [2.011], "ring N (like atom 1) of CH₂N₅": [2.04], "H₂O": [2.149, 2.152, 2.177, 2.196]}, "ωB97M-V_chemical_potential_less_that_with_no_outer_waters_kJ_per_mol": -17.3}], "the_first_cluster's_B3LYP-D4_atoms_Å": "Ru 0.000 0.000 0.000; N 1.601 -1.355 -2.736; C 0.934 -2.244 -1.907; N 0.310 -1.861 -0.775; N -0.266 -2.971 -0.295; N -0.007 -3.964 -1.096; N 0.748 -3.549 -2.121; H 2.340 -0.854 -2.231; H 1.983 -1.812 -3.563; N 4.331 2.902 0.794; C 3.579 1.841 0.329; N 2.241 1.836 0.324; N 1.926 0.577 -0.041; N 3.004 -0.121 -0.271; N 4.078 0.657 -0.046; H 3.915 3.817 0.627; H 5.309 2.873 0.511; O 0.262 -0.645 2.037; O -2.127 -0.460 0.074; O -0.276 0.685 -2.019; O -0.392 2.003 0.811; H 1.212 -0.625 2.345; H -0.099 -1.542 2.255; H -2.320 -1.397 -0.091; H -2.584 -0.236 0.933; H 0.106 1.598 -2.113; H 0.292 0.115 -2.584; H -0.697 1.916 1.749; H 0.530 2.355 0.855; O -0.975 -3.028 2.340; H -0.867 -3.074 1.350; H -0.581 -3.878 2.654; O 0.009 -5.547 2.853; H -0.076 -5.882 1.924; H 0.956 -5.605 3.055; O -3.377 -2.324 3.369; H -2.505 -2.635 3.009; H -3.291 -2.382 4.332; O 3.387 2.090 3.535; H 2.512 2.538 3.615; H 3.807 2.481 2.741; O -3.529 1.530 -1.467; H -2.958 2.312 -1.319; H -3.058 0.805 -1.011; O 2.769 -0.513 2.941; H 3.008 0.430 3.138; H 3.364 -0.776 2.222; O -1.064 1.332 3.359; H -0.557 0.536 3.068; H -1.996 1.082 3.169; O -1.711 3.656 -0.890; H -2.053 4.464 -0.479; H -1.320 3.124 -0.154; O 0.814 3.174 -2.018; H 1.356 2.991 -1.227; H -0.007 3.584 -1.668; O -0.298 -6.379 0.241; H -0.243 -5.565 -0.328; H -1.183 -6.741 0.083; O 0.893 3.273 3.888; H 0.149 2.653 3.728; H 0.736 4.009 3.277; O -3.358 0.164 2.370; H -3.450 -0.727 2.808; H -4.257 0.506 2.257"}], "run_times": ["a search by a learned potential (OrbMol-v2, with a cheap continuum), with single points by B3LYP-D4 in C-PCM water in PySCF (24 atoms): 411 s on 16 vCPUs (AMD EPYC).", "relaxation of the likeliest forms by B3LYP-D4 in C-PCM water, in PySCF, 2 runs (24 atoms): 138 to 1,044 s each on 8 vCPUs (AMD EPYC, Intel Xeon).", "a search by a learned potential (OrbMol-v2, with a cheap continuum), with single points and forces by B3LYP-D4 in C-PCM water in PySCF, 3 runs (24 to 29 atoms): 502 to 1,707 s each on 16 vCPUs (AMD EPYC, Intel Xeon).", "a search by a learned potential (OrbMol-v2, with a cheap continuum), with single points by B3LYP-D4 in C-PCM water in PySCF, 2 runs (3 to 8 atoms): 18 to 96 s each on 8 vCPUs (AMD EPYC).", "relaxation of the likeliest forms by B3LYP-D4 in C-PCM water, in PySCF, 2 runs (3 to 8 atoms): 17 to 67 s each on 4 vCPUs (AMD EPYC).", "vibrations by B3LYP-D4 in C-PCM water, in PySCF, 2 runs (3 to 8 atoms): 5 to 66 s each on 4 vCPUs (AMD EPYC).", "def2-TZVPD single points in PySCF, in four functionals in SMD water, and in ωB97M-V also in C-PCM and a vacuum, 7 runs (3 to 24 atoms): 11 to 1,393 s each on 4 vCPUs (AMD EPYC, Intel Xeon).", "vibrations by B3LYP-D4 in C-PCM water, in PySCF, 2 runs (24 atoms): 737 to 780 s each on 16 vCPUs (AMD EPYC, Intel Xeon).", "a search of outer waters by a learned potential (OrbMol-v2, with a cheap continuum), 7 runs (44 to 65 atoms): 732 to 1,793 s each on 32 vCPUs (AMD EPYC).", "relaxation with outer waters by B3LYP-D4 in C-PCM water, in PySCF, 5 runs (44 to 60 atoms): 413 to 1,488 s each on 16 vCPUs (AMD EPYC, Intel Xeon).", "def2-TZVPD single points in PySCF, in three functionals in SMD water, 4 runs (60 to 65 atoms): 1,287 to 2,614 s each on 32 vCPUs (AMD EPYC, Intel Xeon).", "vibrations with outer waters by B3LYP-D4 in C-PCM water, in PySCF, 10 runs (44 to 65 atoms): 1,327 to 4,201 s each on 32 vCPUs (AMD EPYC, Intel Xeon).", "def2-TZVPD single points in PySCF, in three functionals in SMD water, 3 runs (44 atoms): 691 to 751 s each on 16 vCPUs (Intel Xeon).", "relaxation of the likeliest forms by B3LYP-D4 in C-PCM water, in PySCF (29 atoms): 1,117 s on 16 vCPUs (AMD EPYC).", "def2-TZVPD single points in PySCF, in four functionals in SMD water, and in ωB97M-V also in C-PCM and a vacuum, 4 runs (29 atoms): 937 to 1,384 s each on 8 vCPUs (AMD EPYC, Intel Xeon).", "vibrations by B3LYP-D4 in C-PCM water, in PySCF, 2 runs (29 atoms): 1,046 to 1,348 s each on 32 vCPUs (AMD EPYC).", "relaxation with outer waters by B3LYP-D4 in C-PCM water, in PySCF, 2 runs (65 atoms): 1,185 to 1,712 s each on 32 vCPUs (AMD EPYC)."]}